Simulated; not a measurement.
{"formula": "Ba6RhAs2I3", "space_group": "C2/m", "property": "band gap", "method": {"name": "HSE06, without phonons or spin–orbit coupling, but for the values that name the coupling", "program": "dft", "known_error": "In our tests on 13 compounds of Ru, Rh or Os without moments, to which it gave under 2.3 eV, HSE06's gap was always wider than the measured one, by 0.35 eV on average."}, "notes": ["The change that spin–orbit coupling makes to the gap is from HSE06 made self-consistent with it.", "Coordinates of k are in the reciprocal axes of the conventional cell."], "structure": {"cell": {"a": 8.16, "b": 14.13, "c": 8.7, "beta": 108.23}, "sites": [["Ba", "4i", 0.2534, 0, 0.799], ["Ba", "8j", 0.227, 0.1602, 0.2002], ["Rh", "2a", 0, 0, 0], ["As", "4g", 0, 0.3336, 0], ["I", "2d", 0, 0.5, 0.5], ["I", "4h", 0, 0.1696, 0.5]], "relaxed_in": "r²SCAN+rVV10", "starting_structure": "a calculated one from the Alexandria database"}, "values": {"band_gap_eV": 1.95, "gap_type": "indirect, but nearly direct", "valence_top_at": "zone-boundary point k = (0.5, 0.5, 0)", "conduction_bottom_at": "zone-boundary point k = (0, 1, 0.5)", "least_direct_gap_eV": 1.97, "least_direct_gap_at": "zone-boundary point k = (0, 1, 0.5)", "band_gap_with_spin_orbit_eV": 1.94, "least_direct_gap_with_spin_orbit_eV": 1.96}, "ground_state": {"method": "r²SCAN+rVV10", "program": "dft", "energy_above_hull_meV_per_atom": 0, "band_gap_eV": 1.74, "band_gap_with_spin_orbit_eV": 1.71, "magnetic_order": "none"}, "run_times": {"this_property": ["HSE06 single point with band energies, 2 runs (12 atoms): 21 s (3×3×3 k-mesh, bands at 9 k-points) and 23 s (8 k-points, bands at 2 k-points) on 16 vCPUs.", "HSE06+SOC single point with band energies (12 atoms, 8 k-points, bands at 2 k-points): 2.5 min on 32 vCPUs (Intel Xeon).", "Together these used 93 vCPU-minutes."]}}